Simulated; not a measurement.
{"formula": "La2ZnTi3O10", "space_group": "I-4m2", "property": "electric field gradients and quadrupole couplings", "method": {"name": "r²SCAN", "program": "dft", "known_error": "In our tests on 74 crystals, 83 quadrupole couplings of various elements lay typically 10% from the measured ones, and within 25% four times in five, though small ones can be far off."}, "notes": ["The gradients are for atoms at rest. Vzz is the tensor's principal value of largest size. A coupling is the size of eQVzz/h, for the isotope's tabulated quadrupole moment Q (Stone, IAEA, INDC(NDS)-0833, 2021). A site's number counts its element's sites in the structure's order.", "The remaining notes are on the crystal's structure and ground state.", "The gap in r²SCAN is typically 20 to 30% too narrow, by our tests."], "caution": "Some of these results are doubtful; see the notes after them.", "structure": {"cell": {"a": 3.822, "c": 26.933}, "sites": [["La", "4e", 0, 0, 0.4196], ["Zn", "2c", 0, 0.5, 0.25], ["Ti", "2a", 0, 0, 0], ["Ti", "4e", 0, 0, 0.1574], ["O", "4e", 0, 0, 0.0719], ["O", "4e", 0, 0, 0.2236], ["O", "4f", 0, 0.5, 0.0008], ["O", "4f", 0, 0.5, 0.1435], ["O", "4f", 0, 0.5, 0.6401]], "relaxed_in": "r²SCAN", "starting_structure": "a calculated one from the Materials Project"}, "values": {"sites": {"La": {"Vzz_1e21_V_per_m2": -3.3, "asymmetry": 0.32, "Vzz_axis": "at right angles to c", "isotope": "139La", "quadrupole_coupling_size_MHz": 16.4, "highest_NQR_line_MHz": 3.49}, "Zn": {"Vzz_1e21_V_per_m2": 8.94, "asymmetry": 0.0, "isotope": "67Zn", "quadrupole_coupling_size_MHz": 26.4, "highest_NQR_line_MHz": 7.91}, "Ti1": {"Vzz_1e21_V_per_m2": 0.146, "asymmetry": 0.0, "isotope": "49Ti", "quadrupole_coupling_size_MHz": 0.872, "highest_NQR_line_MHz": 0.187}, "Ti2": {"Vzz_1e21_V_per_m2": 0.22, "asymmetry": 0.7, "isotope": "49Ti", "quadrupole_coupling_size_MHz": 1.32, "highest_NQR_line_MHz": 0.268}, "O1": {"Vzz_1e21_V_per_m2": 0.145, "asymmetry": 0.86, "isotope": "17O", "quadrupole_coupling_size_MHz": 0.09, "highest_NQR_line_MHz": 0.024}, "O2": {"Vzz_1e21_V_per_m2": 6.38, "asymmetry": 0.32, "isotope": "17O", "quadrupole_coupling_size_MHz": 3.95, "highest_NQR_line_MHz": 1.16}, "O3": {"Vzz_1e21_V_per_m2": 0.4, "asymmetry": 0.27, "isotope": "17O", "quadrupole_coupling_size_MHz": 0.246, "highest_NQR_line_MHz": 0.073}, "O4": {"Vzz_1e21_V_per_m2": 1.81, "asymmetry": 0.39, "isotope": "17O", "quadrupole_coupling_size_MHz": 1.12, "highest_NQR_line_MHz": 0.327}, "O5": {"Vzz_1e21_V_per_m2": 2.8, "asymmetry": 0.49, "isotope": "17O", "quadrupole_coupling_size_MHz": 1.73, "highest_NQR_line_MHz": 0.498}}}, "ground_state": {"method": "r²SCAN", "program": "dft", "energy_above_hull_meV_per_atom": 45, "magnetic_order": "none"}, "notes_on_the_results": {"notes": ["Where the asymmetry is near 1, Vzz's sign and axis say little."]}, "run_times": {"this_property": ["r²SCAN single point with electric field gradients (16 atoms, 200 k-points): 24 s on 4 vCPUs (AMD EPYC)."]}}